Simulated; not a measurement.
{"material": "A free film of non-polar orthorhombic (Pbcn) ZrO2 with (001) faces, 5 layers of cations thick, at its crystal's own lattice, bare", "series": ["A free film of ZrO2 with faces that come from the fluorite cube's {100}, 5 layers of cations thick, at its crystal's own lattice, bare. What changes is the phase and its face.", "A free film of non-polar orthorhombic (Pbcn) ZrO2 with (001) faces, at its crystal's own lattice, bare. What changes is the thickness.", "A free film of a compound in the phase non-polar orthorhombic (Pbcn) with (001) faces, 5 layers of cations thick, at its crystal's own lattice, bare. What changes is the compound."], "method": "Plane-wave PAW DFT in VASP 6.6.1, with static nuclei and a 600 eV cutoff, on a neutral periodic film of Zr10O20 with 14 Å of vacuum and a dipole correction. It was cut from the crystal's r²SCAN+rVV10 structure (indexed on a cell of 5.029, 5.615 and 5.183 Å at 90.0°, 90.0° and 90.0°), with a face of 5.029 × 5.615 Å at 90.0°. Energies are on a 2×2 k-mesh that is shifted off Γ. Levels are on a 2×2 one with Γ, which can miss a band's edge, and so are HSE06's energies, as differences from r²SCAN+rVV10's. One-shot HSE06 is HSE06's energy and levels on r²SCAN+rVV10's orbitals, without self-consistency. There is no vibrational energy, substrate or electrode. The learned potential PET-MAD, with an electrostatic term of ours, relaxed 183 arrangements of a face on 1 cut between the layers of cations, with the inside held, and then 25 whole films. It also relaxed 1 start made from the forms that like films take at another thickness or strain, in a smaller cell or in a like compound. With steps from PET-MAD, r²SCAN+rVV10 relaxed 3 structures, and this is the lowest that keeps the phase. The others ended +0.00 and +0.08 eV from it. No larger cell was searched, and no other phase unless this film or a like one fell into it. Every atom was free, with no symmetry. The other functionals' values are single points on that structure and on its crystal's. By our own marks, a film keeps its phase if at most a twentieth of its middle layers' bonds break, as few are new, and as vectors they lie within 0.35 Å of the crystal's on average. A bond that moves by over 1.2 Å counts as broken.", "known_errors": ["r²SCAN+rVV10's bare surface energies, as means over Wulff shapes, against 17 measured on oxides, nearly all by calorimetry on powders: 28% off on average (our mark is 25%), and 7 are too large in size; the changes between them are 79% off (mark 50%), and 37 of 49 go the right way. This missed our marks. The measurements disagree too: monoclinic ZrO2 has 3.45 J/m² by its heat of solution (Radha et al., 2009), and 1.93 by that of adsorbing water (Drazin and Castro, 2015).", "r²SCAN+rVV10's shifts of the outer atoms, against 18 from diffraction on TiO2, Al2O3, MgO and ZnO: 64% off on average (our mark is 40%), and 12 are too large in size; 16 of 18 have the right sign. This missed our marks.", "The crystals' ionisation energies in HSE06, one-shot or self-consistent, against 9 from photoemission on oxides and GaN: 7% off on average (our mark is 10%), and 3 are too large in size; the changes between them are 71% off (mark 50%), and 24 of 27 go the right way. This missed our marks.", "A search with twice the effort, from another seed, found a lower form, by over 0.02 J/m², in 0 of 40 bare films that keep their phase. The largest gain was 0.00 J/m², or 0% of their mean surface energy.", "The records give the forms so found, but a film with no such start may have missed as much.", "In PBEsol, Quantum ESPRESSO's energies for each area differ from VASP's by 1.1% on average, in 82 of our bare films.", "On average over the 319 of our bare ZrO2 films that had both, one-shot HSE06 differs from self-consistent HSE06 by 0.2% in the energy for each area, +0.05 eV (+0.6%) in the ionisation energy and +0.12 eV (+2.4%) in the gap."], "doubts": ["Some of these results are doubtful; see the notes after them."], "thickness_at_the_crystal's_density_nm": 1.3, "r²SCAN+rVV10_phase": "Of the 24 bonds that its middle has as cut, it has broken 0, and it has made 0 new. As vectors they lie 0.28 Å from the crystal's. The coordination there is 6.1. So it keeps its phase.", "energies": {"about": "The film's energy over that of its crystal, for the area of its two faces, so it's their mean.", "surface_energy_J_per_m2": {"r²SCAN+rVV10": 1.904, "r²SCAN": 1.705, "PBEsol": 1.56, "LDA": 1.75, "one-shot HSE06": 1.638, "HSE06": 1.631, "spread_as_percent_of_the_main_value": 18}, "the_compound's_usual_phase": "monoclinic (P2₁/c)", "the_film's_energy_over_that_phase's_crystal_meV_per_cation": {"r²SCAN+rVV10": 813.6, "r²SCAN": 726.9, "PBEsol": 709.3, "LDA": 814.8, "one-shot HSE06": 685.8, "HSE06": 687.0}, "its_own_crystal's_part_of_that_meV_per_cation": {"r²SCAN+rVV10": 142.5, "r²SCAN": 125.9, "PBEsol": 159.5, "LDA": 198.1, "one-shot HSE06": 108.6, "HSE06": 112.1}}, "r²SCAN+rVV10_stress": {"about": "The film's stress beyond its crystal's, as the mean of its two faces. It's positive where a face would shrink, and x is along the cell's first axis.", "surface_stress_N_per_m": {"xx": -0.08, "yy": 3.65, "xy": -0.01}}, "levels_eV": {"the_top's_vacuum_over_the_bottom's": {"r²SCAN+rVV10": 1.15, "r²SCAN": 1.16, "PBEsol": 1.06, "LDA": 1.06, "HSE06": 1.23}, "about_the_edges": "Against the vacuum beside each face. The film's own edges are its last filled and first empty levels, wherever in the film they lie. The crystal's edges are those of the bulk, placed by the mean potential at the middle layers' cations, so they leave out surface states and confinement.", "the_film's_own_edges": {"r²SCAN+rVV10": {"top": {"ionisation_energy": 7.63, "electron_affinity": 3.72}, "bottom": {"ionisation_energy": 6.48, "electron_affinity": 2.56}, "gap": 3.92}, "one-shot HSE06": {"top": {"ionisation_energy": 8.36, "electron_affinity": 3.37}, "bottom": {"ionisation_energy": 7.21, "electron_affinity": 2.21}, "gap": 5.0}, "HSE06": {"top": {"ionisation_energy": 8.36, "electron_affinity": 3.5}, "bottom": {"ionisation_energy": 7.12, "electron_affinity": 2.26}, "gap": 4.86}}, "the_crystal's_edges": {"r²SCAN+rVV10": {"top": {"ionisation_energy": 8.08, "electron_affinity": 3.09}, "bottom": {"ionisation_energy": 6.92, "electron_affinity": 1.94}, "gap": 4.98}, "one-shot HSE06": {"top": {"ionisation_energy": 8.82, "electron_affinity": 2.59}, "bottom": {"ionisation_energy": 7.66, "electron_affinity": 1.43}, "gap": 6.23}, "HSE06": {"top": {"ionisation_energy": 8.86, "electron_affinity": 2.72}, "bottom": {"ionisation_energy": 7.62, "electron_affinity": 1.49}, "gap": 6.14}}}, "r²SCAN+rVV10_structure": {"about": "Coordinations are Hoppe's effective ones, with their weighted bond lengths. An anion's charge is Bader's, with its hydrogens'. A face's anions are those down to 1.2 Å under its outer layer of cations.", "space_group_within_0.05_A": "Pc", "its_cut_leaves_two_like_faces": true, "the_crystal": {"coordination": 5.7, "bond_A": 2.096, "bader_charge_e": 2.69, "anions": ["8 O on 3 cations at 2.11 Å, -1.34 e"]}, "layers_of_cations_from_the_top": {"coordination": [4.9, 6.2, 6.1, 5.8, 4.6], "bond_A": [2.082, 2.132, 2.129, 2.099, 2.032], "bader_charge_e": [2.58, 2.66, 2.68, 2.68, 2.62]}, "spacings_between_them_A": [2.275, 2.757, 2.433, 2.644], "their_changes_from_the_crystal's_percent": [-12.2, 6.4, -6.1, 2.0], "each_face's_anions_and_any_foreign_ones_inside": {"top": ["2 O on 2 cations at 1.98 Å, -1.22 e", "2 O on 4 cations at 2.29 Å, -1.38 e"], "bottom": ["2 O on 2 cations at 1.98 Å, -1.28 e", "2 O on 3 cations at 2.16 Å, -1.38 e"]}, "cell_A": [[5.029, 0.0, 0.0], [0.0, 5.615, 0.0], [0.0, 0.0, 26.0]], "fractional_positions": {"O": "0.2094 0.0631 0.7299; 0.2885 0.5631 0.7298; 0.7467 0.0645 0.6599; 0.7511 0.5646 0.6599; 0.2518 0.1309 0.6330; 0.2460 0.6310 0.6330; 0.7948 0.1559 0.5610; 0.7028 0.6559 0.5610; 0.2969 0.3955 0.5371; 0.2004 0.8955 0.5371; 0.7219 0.4007 0.4641; 0.7754 0.9007 0.4640; 0.2304 0.5165 0.4393; 0.2670 0.0165 0.4393; 0.8156 0.0929 0.3709; 0.6818 0.5928 0.3708; 0.3089 0.3081 0.3318; 0.1877 0.8079 0.3317; 0.7020 0.8943 0.2703; 0.7942 0.3941 0.2701", "Zr": "0.0708 0.3436 0.6899; 0.4271 0.8437 0.6899; 0.9539 0.8591 0.6024; 0.5437 0.3591 0.6024; 0.0273 0.2009 0.4963; 0.4702 0.7010 0.4963; 0.5026 0.2666 0.4028; 0.9948 0.7666 0.4027; 0.5268 0.6159 0.3011; 0.9700 0.1162 0.3011"}}, "notes_on_the_results": {"doubts": ["ZrO2's free Pbcn crystal isn't quite a minimum in r²SCAN+rVV10. "]}, "run_times": ["a crystal's r²SCAN+rVV10 relaxation in VASP, with steps from PET-MAD, 10 runs (12 to 24 atoms): 274 to 1,537 s each on 16 vCPUs (AMD EPYC, Intel Xeon).", "a search of the faces with the learned potential PET-MAD, 2 runs (30 atoms): 147 to 218 s each on 16 vCPUs (AMD EPYC, Intel Xeon).", "a film's r²SCAN+rVV10 relaxation in VASP, with steps from PET-MAD, 3 runs (30 atoms): 552 to 1,130 s each on 16 vCPUs (AMD EPYC).", "relaxations with the learned potential PET-MAD (30 atoms): 43 s on 8 vCPUs (AMD EPYC).", "a film's single points in VASP, in r²SCAN+rVV10, r²SCAN, PBEsol and the LDA, with Bader's charges by critic2 (30 atoms): 468 s on 16 vCPUs (AMD EPYC).", "a film's one-shot HSE06 single point in VASP, after one in r²SCAN+rVV10 (30 atoms): 344 s on 16 vCPUs (AMD EPYC).", "a film's HSE06 single point in VASP, after one in r²SCAN+rVV10 (30 atoms): 1,588 s on 16 vCPUs (Intel Xeon).", "a crystal's single points in VASP, in r²SCAN+rVV10, r²SCAN, PBEsol and the LDA, with Bader's charges by critic2 (12 atoms): 153 s on 8 vCPUs (AMD EPYC).", "a crystal's one-shot HSE06 single point in VASP, after one in r²SCAN+rVV10, 3 runs (12 atoms): 97 to 199 s each on 8 vCPUs (AMD EPYC).", "a crystal's HSE06 single point in VASP, after one in r²SCAN+rVV10 (12 atoms): 698 s on 16 vCPUs (AMD EPYC).", "a crystal's single points in VASP, in r²SCAN+rVV10, r²SCAN, PBEsol and the LDA, with Bader's charges by critic2, 2 runs (12 atoms): 179 to 256 s each on 16 vCPUs (AMD EPYC).", "a crystal's HSE06 single point in VASP, after one in r²SCAN+rVV10, 2 runs (12 atoms): 838 to 1,148 s each on 32 vCPUs (AMD EPYC).", "a crystal's r²SCAN+rVV10 relaxation in VASP, with steps from PET-MAD, 2 runs (12 atoms): 330 to 446 s each on 8 vCPUs (Intel Xeon)."]}